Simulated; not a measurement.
{"material": "amorphous Si₅₃Ba₃₁B₁₆ oxynitride with 38% N", "nominal_atomic_percent": {"B": 6.8, "Ba": 13.18, "N": 21.85, "O": 35.65, "Si": 22.53}, "how_its_cells_were_made": "The learned potential PET-MAD-S 1.6 cooled 6 melts of about 99 atoms (starting temperature 4100 to 4400 K) at 110 to 120 K/ps, with its pressure corrected to DFT's, to 45% of their starting temperature, and then to 300 K in a few ps. VASP, in r²SCAN+rVV10 without spin, then relaxed each glass's atoms and volume at 0 K. Springs kept the hot anions from pairing. So fast a quench leaves more disorder than a real glass has, and the composition may really crystallise or unmix.", "caution": "Some of these results are doubtful; see the notes after them.", "cells": 6, "density": {"method": "The volume that VASP's r²SCAN+rVV10 gave after the learned potential's quench.", "known_error": "It was 4% from the measured density (root mean square) in 45 oxide glasses and dense films.", "g_per_cm3": 3.74}, "thermal_conductivity": {"method": "Calculated by the harmonic theory of Allen and Feldman, in r²SCAN+rVV10 without spin, by our plane-wave PAW DFT code. That relaxed each cell's atoms again at its volume, to 0.003 eV/Å, and found its force constants by perturbation theory, at 500 eV and Γ. They were interpolated to 4×4×4 wavevectors, with the long-ranged forces of the Born charges. A mode's diffusivity sums its couplings to the others by the heat flux, and we gave that sum's delta function a Gaussian's standard deviation of 1.3 to 1.4 meV, which is four spacings of the lower half of the modes. The modes have Bose–Einstein statistics, and the structure is frozen at every temperature. Anharmonicity, the long free paths of sound waves, any electrons' heat and a film's interfaces are left out.", "known_error": "It usually reads low, and it failed its check on films. For about 55 bulk oxide glasses at room temperature, it gave a median 0.8 of the measured value, and 0.65 to 1.1 for eight in ten. About a quarter of those were measured as diffusivities, which we multiplied by our own heat capacities. For 19 oxide and nitride films the median was 0.8 too, but that range was 0.5 to 1.6, and it predicted the changes between one laboratory's films no better than assuming none. In–Zn and In–Ga–Zn oxides read 0.45 to 0.75, and no oxide of Hf or Zr could be checked. Other temperatures are nearly unchecked, and the cold values can be much lower still, as Si₃N₄'s was at 100 K.", "numerical_tests": "In tests on three to fourteen oxide cells each, other k-points, a higher cutoff or HSE06 moved the value at 300 K by under 2%. Twice the atoms moved Al₂O₃'s by 2%, and SiO₂'s by −1 ± 8%. VASP's force constants, with our own sum, agreed within 3% in two cells.", "cautions": ["Some of these results are doubtful; see the notes after them."], "at_300_k_w_per_m_k": 0.523, "its_standard_error_over_the_cells": 0.01, "by_cell_at_300_k_w_per_m_k": {"1": 0.549, "2": 0.521, "3": 0.493, "4": 0.525, "5": 0.5, "6": 0.55}, "thermal_diffusivity_at_300_k_mm2_per_s": 0.299, "by_temperature_w_per_m_k": {"100 K": 0.286, "150 K": 0.376, "200 K": 0.44, "250 K": 0.487, "300 K": 0.523, "400 K": 0.572, "500 K": 0.602, "600 K": 0.622}, "notes_on_the_results": {"cautions": ["In cells 1, 3 and 6, some interpolated modes away from Γ are imaginary, and are left out."]}}, "minimum_thermal_conductivity": {"method": "Cahill and Pohl's formula, for comparison, with the speeds of sound from Voigt's averages of VASP's r²SCAN+rVV10 elastic constants. For those a learned potential proposed how the ions follow a strain.", "known_error": "For about 75 oxides and nitrides, the value at 300 K was a median 1.0 times the measured one, and 0.7 to 1.6 for eight in ten. Such cells' Young's moduli average about a fifth under the measured ones, so the speeds are probably a tenth low.", "longitudinal_and_transverse_speeds_km_per_s": [4.75, 2.58], "at_300_k_w_per_m_k": 0.82, "at_high_temperature_w_per_m_k": 0.9}, "thermodynamics": {"method": "Our harmonic sums over the same r²SCAN+rVV10 modes of our DFT code, at constant volume.", "known_error": "They weren't checked against measurements. They leave out anharmonicity, expansion, the glass transition and the configurational entropy.", "heat_capacity_j_per_g_k": {"100 K": 0.203, "150 K": 0.288, "200 K": 0.36, "250 K": 0.419, "300 K": 0.469, "400 K": 0.543, "500 K": 0.592, "600 K": 0.626}, "vibrational_entropy_at_300_k_j_per_k_and_mole_of_atoms": 17.8, "zero_point_energy_mev_per_atom": 93.7}, "vibrations": {"method": "Our sums over the same harmonic r²SCAN+rVV10 modes and Allen–Feldman diffusivities of our DFT code, with the cells pooled. A participation ratio is 1 where all atoms share a mode's energy equally.", "known_error": "They weren't checked against measurements. In four cells of various glasses, VASP's wavenumbers agreed within about 5 cm⁻¹ (root mean square). So small a cell describes the lowest band poorly, and overstates a localised mode's participation ratio.", "columns": ["per cent of the modes", "their mean diffusivity in mm²/s", "per cent of the conductivity at 300 K", "their mean participation ratio at Γ", "per cent of the infrared intensity at Γ, by the Born charges of every cell"], "by_wavenumber_per_cm": {"0 to 100": [12.0, 0.44, 27.6, 0.13, 1.1], "100 to 200": [13.6, 0.363, 24.8, 0.33, 4.0], "200 to 300": [11.4, 0.308, 16.2, 0.37, 2.2], "300 to 400": [10.7, 0.27, 12.0, 0.38, 3.5], "400 to 500": [10.0, 0.264, 9.6, 0.38, 6.7], "500 to 600": [6.6, 0.162, 3.3, 0.26, 4.1], "600 to 700": [6.1, 0.131, 2.0, 0.21, 3.7], "700 to 800": [5.9, 0.129, 1.5, 0.19, 7.7], "800 to 900": [5.6, 0.099, 0.8, 0.14, 14.7], "900 to 1000": [6.7, 0.152, 1.2, 0.14, 19.0], "1000 to 1100": [5.8, 0.172, 0.9, 0.13, 14.4], "1100 to 1200": [2.4, 0.105, 0.2, 0.06, 5.1], "1200 to 1300": [1.1, 0.031, 0.0, 0.03, 2.1], "1300 to 1400": [0.6, 0.065, 0.0, 0.02, 2.9], "1400 to 1500": [0.6, 0.069, 0.0, 0.03, 3.1], "1500 to 1600": [0.1, 0.026, 0.0, 0.02, 0.4], "1700 to 1800": [0.1, 0.011, 0.0, 0.02, 0.3], "1800 to 1900": [0.6, 0.031, 0.0, 0.02, 4.3], "1900 to 2000": [0.1, 0.024, 0.0, 0.02, 0.8]}}, "dielectric_response": {"method": "Perturbation theory in r²SCAN+rVV10 by our DFT code, on a shifted 2×2×2 mesh, with the ions' part from the harmonic modes at Γ. One soft mode can dominate that part in a cell, so these are medians over every cell.", "known_error": "These weren't themselves checked against measurements. In 356 oxide cells both constants were a median 2% above those of a method in VASP, whose static constant erred by about 25% against measured oxides. That one was 1.6 to 1.8 times too high for five of nine films with much La or Zr, and only 0.4 to 0.6 of the four highest measured constants, those of Nb₂O₅, SrTa₂O₆, LaLuO₃ and a bismuth borate.", "electronic_dielectric_constant": 3.1, "static_dielectric_constant": 9.81, "mean_born_charges_e": {"B": 1.75, "Ba": 2.67, "N": -2.18, "O": -1.91, "Si": 3.04}}, "notes_on_the_results": {"caution": ["In these cells, as last relaxed in r²SCAN+rVV10 by our DFT code, boron has only two neighbours within 2 Å at 14 of 40 sites. The learned potential's fast quench often leaves such atoms, which a real glass needn't have. In r²SCAN+rVV10, cells with them typically have a harmonic mode at 1,800 to 2,100 cm⁻¹, which cells without them lack."]}, "run_times": ["r²SCAN+rVV10 relaxation, perturbation theory with a field and Allen–Feldman sums in our DFT code, 6 runs (96 to 104 atoms): 437 to 598 s each on 16 vCPUs (AMD EPYC)."]}